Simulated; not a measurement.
{"formula": "C16H12ClN3S", "space_group": "P-1", "property": "electric field gradients and quadrupole couplings", "method": {"name": "r²SCAN+rVV10", "program": "dft", "known_error": "In our tests on 74 crystals, 83 quadrupole couplings of various elements lay typically 10% from the measured ones, and within 25% four times in five, though small ones can be far off."}, "notes": ["The gradients are for atoms at rest. Vzz is the tensor's principal value of largest size. A coupling is the size of eQVzz/h, for the isotope's tabulated quadrupole moment Q (Stone, IAEA, INDC(NDS)-0833, 2021). A site's number counts its element's sites in the structure's order.", "Our tests had no ²H, and no ¹⁴N in a molecule. Where water or a CH₃, NH₃ or NH₄ group turns, a measured coupling is an average, and can be far smaller.", "The remaining notes are on the crystal's structure and ground state.", "In a crystal of molecules, the gap in r²SCAN+rVV10 was typically 35 to 45% narrower than by G₀W₀ in our tests."], "caution": "Some of these results are doubtful; see the notes after them.", "values": {"sites": {"C1": {"Vzz_1e21_V_per_m2": -2.41, "asymmetry": 0.09}, "C2": {"Vzz_1e21_V_per_m2": 2.02, "asymmetry": 0.83}, "C3": {"Vzz_1e21_V_per_m2": -1.89, "asymmetry": 0.3}, "C4": {"Vzz_1e21_V_per_m2": 2.65, "asymmetry": 0.21}, "C5": {"Vzz_1e21_V_per_m2": 3.3, "asymmetry": 0.24}, "C6": {"Vzz_1e21_V_per_m2": 0.7, "asymmetry": 0.21}, "C7": {"Vzz_1e21_V_per_m2": 3.09, "asymmetry": 0.15}, "C8": {"Vzz_1e21_V_per_m2": 3.04, "asymmetry": 0.18}, "C9": {"Vzz_1e21_V_per_m2": 3.31, "asymmetry": 0.09}, "C10": {"Vzz_1e21_V_per_m2": 2.74, "asymmetry": 0.12}, "C11": {"Vzz_1e21_V_per_m2": 2.64, "asymmetry": 0.26}, "C12": {"Vzz_1e21_V_per_m2": 3.84, "asymmetry": 0.25}, "C13": {"Vzz_1e21_V_per_m2": 2.72, "asymmetry": 0.3}, "C14": {"Vzz_1e21_V_per_m2": 3.34, "asymmetry": 0.02}, "C15": {"Vzz_1e21_V_per_m2": 2.47, "asymmetry": 0.3}, "C16": {"Vzz_1e21_V_per_m2": -3.76, "asymmetry": 0.56}, "H1": {"Vzz_1e21_V_per_m2": 2.74, "asymmetry": 0.02, "isotope": "2H", "quadrupole_coupling_size_MHz": 0.189, "highest_NQR_line_MHz": 0.143}, "H2": {"Vzz_1e21_V_per_m2": 2.83, "asymmetry": 0.03, "isotope": "2H", "quadrupole_coupling_size_MHz": 0.196, "highest_NQR_line_MHz": 0.148}, "H3": {"Vzz_1e21_V_per_m2": 2.82, "asymmetry": 0.04, "isotope": "2H", "quadrupole_coupling_size_MHz": 0.195, "highest_NQR_line_MHz": 0.148}, "H4": {"Vzz_1e21_V_per_m2": 2.85, "asymmetry": 0.06, "isotope": "2H", "quadrupole_coupling_size_MHz": 0.197, "highest_NQR_line_MHz": 0.151}, "H5": {"Vzz_1e21_V_per_m2": 2.85, "asymmetry": 0.07, "isotope": "2H", "quadrupole_coupling_size_MHz": 0.197, "highest_NQR_line_MHz": 0.151}, "H6": {"Vzz_1e21_V_per_m2": 2.85, "asymmetry": 0.07, "isotope": "2H", "quadrupole_coupling_size_MHz": 0.197, "highest_NQR_line_MHz": 0.151}, "H7": {"Vzz_1e21_V_per_m2": 2.85, "asymmetry": 0.05, "isotope": "2H", "quadrupole_coupling_size_MHz": 0.197, "highest_NQR_line_MHz": 0.15}, "H8": {"Vzz_1e21_V_per_m2": 2.77, "asymmetry": 0.07, "isotope": "2H", "quadrupole_coupling_size_MHz": 0.192, "highest_NQR_line_MHz": 0.147}, "H9": {"Vzz_1e21_V_per_m2": 2.82, "asymmetry": 0.04, "isotope": "2H", "quadrupole_coupling_size_MHz": 0.195, "highest_NQR_line_MHz": 0.148}, "H10": {"Vzz_1e21_V_per_m2": 2.76, "asymmetry": 0.08, "isotope": "2H", "quadrupole_coupling_size_MHz": 0.191, "highest_NQR_line_MHz": 0.147}, "H11": {"Vzz_1e21_V_per_m2": 2.49, "asymmetry": 0.1, "isotope": "2H", "quadrupole_coupling_size_MHz": 0.172, "highest_NQR_line_MHz": 0.133}, "H12": {"Vzz_1e21_V_per_m2": 2.86, "asymmetry": 0.06, "isotope": "2H", "quadrupole_coupling_size_MHz": 0.198, "highest_NQR_line_MHz": 0.151}, "N1": {"Vzz_1e21_V_per_m2": -8.72, "asymmetry": 0.05, "isotope": "14N", "quadrupole_coupling_size_MHz": 4.31, "highest_NQR_line_MHz": 3.29}, "N2": {"Vzz_1e21_V_per_m2": -8.93, "asymmetry": 0.37, "isotope": "14N", "quadrupole_coupling_size_MHz": 4.41, "highest_NQR_line_MHz": 3.72}, "N3": {"Vzz_1e21_V_per_m2": -8.98, "asymmetry": 0.4, "isotope": "14N", "quadrupole_coupling_size_MHz": 4.44, "highest_NQR_line_MHz": 3.78}, "S": {"Vzz_1e21_V_per_m2": 13.9, "asymmetry": 0.66, "isotope": "33S", "quadrupole_coupling_size_MHz": 23.3, "highest_NQR_line_MHz": 12.4}, "Cl": {"Vzz_1e21_V_per_m2": 34.4, "asymmetry": 0.16, "Vzz_axis": "towards a neighbouring C", "isotope": "35Cl", "quadrupole_coupling_size_MHz": 67.9, "highest_NQR_line_MHz": 34.1}}}, "structure": {"cell": {"a": 5.729, "b": 8.558, "c": 14.636, "alpha": 100.68, "beta": 91.04, "gamma": 101.85}, "sites": [["C", "2i", 0.041, 0.0325, 0.2056], ["C", "2i", 0.0708, 0.9548, 0.2841], ["C", "2i", 0.0774, 0.1728, 0.0779], ["C", "2i", 0.0967, 0.2085, 0.6052], ["C", "2i", 0.1285, 0.8108, 0.4389], ["C", "2i", 0.1596, 0.7401, 0.5234], ["C", "2i", 0.1263, 0.138, 0.6815], ["C", "2i", 0.2974, 0.9723, 0.3269], ["C", "2i", 0.2917, 0.4579, 0.8723], ["C", "2i", 0.3243, 0.9005, 0.4026], ["C", "2i", 0.291, 0.5948, 0.213], ["C", "2i", 0.3448, 0.2651, 0.9759], ["C", "2i", 0.3648, 0.5317, 0.7981], ["C", "2i", 0.3644, 0.6667, 0.138], ["C", "2i", 0.4226, 0.3539, 0.9032], ["C", "2i", 0.4303, 0.4992, 0.2451], ["H", "2i", 0.1453, 0.8276, 0.5869], ["H", "2i", 0.0219, 0.6314, 0.5238], ["H", "2i", 0.1338, 0.4812, 0.9073], ["H", "2i", 0.1305, 0.6143, 0.247], ["H", "2i", 0.251, 0.2818, 0.58], ["H", "2i", 0.266, 0.6131, 0.7741], ["H", "2i", 0.301, 0.1559, 0.7161], ["H", "2i", 0.2571, 0.7408, 0.1112], ["H", "2i", 0.3342, 0.709, 0.5281], ["H", "2i", 0.4529, 0.042, 0.3004], ["H", "2i", 0.4746, 0.202, 0.0011], ["H", "2i", 0.5014, 0.9137, 0.4342], ["N", "2i", 0.1354, 0.2567, 0.0081], ["N", "2i", 0.1383, 0.8494, 0.8905], ["N", "2i", 0.1587, 0.9285, 0.8185], ["S", "2i", 0.2749, 0.0892, 0.1376], ["Cl", "2i", 0.3438, 0.4144, 0.3414]], "relaxed_in": "r²SCAN+rVV10", "starting_structure": "a measured one from the Crystallography Open Database"}, "ground_state": {"method": "r²SCAN+rVV10", "program": "dft", "energy_above_hull_meV_per_atom": 285, "magnetic_order": "none"}, "notes_on_the_results": {"notes": ["By Löwdin's projections, Cl's p orbital along the axis of Vzz holds 1.28 electrons, and the two across it 1.93 each on average. These counts move charge from anions to cations, so they compare only between sites with like neighbours, and to about 0.03 electron. In our tests such counts followed large changes of a gradient, but not always those of about 10%.", "Where the asymmetry is near 1, Vzz's sign and axis say little.", "The remaining notes are on the crystal's structure and ground state.", "Its volume ends 7% smaller than in the measured structure from which it began. The calculation leaves out thermal and zero-point expansion."]}, "run_times": {"this_property": ["r²SCAN+rVV10 single point with electric field gradients (66 atoms, 56 k-points): 43 s on 16 vCPUs (Intel Xeon).", "r²SCAN+rVV10 single point (66 atoms, 56 k-points): 69 s on 16 vCPUs (Intel Xeon).", "Together these used 30 vCPU-minutes."]}}